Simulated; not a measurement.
{"material": "amorphous Ti₀.₈Ho₀.₂O₁.₁₆N₀.₅ on 4H-SiC", "family": "amorphous insulators on GaN and silicon carbide", "design": {"channel": "4H-SiC", "host": "Ti", "guest": "Ho", "share": 0.2, "nitrogen": 0.3}, "what": "one cell of amorphous Ti₀.₈Ho₀.₂O₁.₁₆N₀.₅", "formula": "Ho8Ti32N20O46", "method": "Quenched from the melt with the learned potential PET-MAD, which also gave the vibrations, and relaxed with its cell in r²SCAN (our DFT code). The gap with vibrations is from one snapshot, so its difference from the gap at rest is noisy. A gap is at Γ. It passes over one filled level for every 20 anions, and up to as many empty ones that are spread over fewer than ten atoms. The optical permittivity is from r²SCAN in VASP.", "check_against_measurements": {"summary": "Barriers for holes were compared with 18 photoemission values from three groups, mostly of simple oxides on GaN. A change of insulator within one group's values was 0.63 eV off, against 1.03 eV for predicting no change, but among the metal oxides alone it was hardly better than predicting no change. Barriers for electrons failed the same check (1.6 eV off, no better than no change), and oxynitrides, the interface's own dipole and the other properties are unchecked.", "properties": {"barrier for holes": {"bar": "missed, with an error in a change of 0.63 eV, where 0.5 was allowed and predicting no change gives 1.03", "least_change_taken_as_resolved": "0.65 eV"}}, "failed": {"barrier for electrons": "an error in a change of 1.63 eV, against a bar of 0.50 and 1.60 for predicting no change"}}, "known_limit": "Against 12 measured cases on GaN and SiC, ten of this method's conduction edges were within about 0.8 eV, as often high as low. MgO's was about 3 eV too low, and that of an oxide of Al and Ti 1.5 eV too high. So a change in the barrier for electrons between insulators was no better than predicting none. Where our DFT code holds a lanthanide's 4f shell in the core, it uses pslibrary's PAW files with an added f projector. That projector was set by agreement with VASP, so a repeat in VASP isn't wholly independent.", "caveats": ["The learned potential treated Ho as Y. DFT has Ho with its 4f shell in the core, so the edges leave out any 4f levels.", "By our own rule, a cell is partly crystallised if its cations' strongest Bragg peak is over half a perfect crystal's. Glassy ones have 0.15 to 0.4 of it, and some lie between.", "The hybrid's gaps of these glasses can miss those of real films by about 2 eV either way. Silica's is 9.9 eV against a measured 8.9 (Afanas'ev and Stesmans, 2000), and MgO's barriers on GaN are 2.3 eV for holes and 0.1 for electrons, against a measured 1.2 and 2.8 (Supardan and colleagues, 2019)."], "quench_ps": 14.1, "partly_crystallised": false, "gap_ev": {"r2scan": 2.592, "hse06": 3.538, "dielectric_dependent_pbe0": 3.664, "dielectric_dependent_pbe0_with_vibrations": 3.541}, "cations": {"Ho": {"anions_around": 7.0, "median_bond_angstrom": 2.347}, "Ti": {"anions_around": 5.375, "median_bond_angstrom": 1.952}}, "largest_force_left_ev_angstrom": 0.047, "structure_from_learned_potential": {"lattice_angstrom": [[11.065, 0.0, 0.0], [0.0, 11.065, 0.0], [0.0, 0.0, 11.065]], "sites_fractional": [["Ho", 0.3545, 0.8198, 0.4141], ["O", 0.4976, 0.6557, 0.9879], ["O", 0.0801, 0.9609, 0.7426], ["Ti", 0.6604, 0.7412, 0.32], ["Ti", 0.9506, 0.5416, 0.4546], ["O", 0.5219, 0.4862, 0.1736], ["N", 0.9136, 0.2186, 0.2417], ["Ti", 0.5397, 0.1823, 0.7515], ["O", 0.4022, 0.0768, 0.8051], ["O", 0.1022, 0.4451, 0.4529], ["O", 0.0189, 0.7759, 0.1275], ["O", 0.9229, 0.1333, 0.7398], ["O", 0.8702, 0.7642, 0.7042], ["N", 0.0172, 0.8416, 0.5175], ["Ti", 0.2559, 0.3725, 0.3832], ["Ho", 0.5925, 0.1283, 0.2122], ["Ti", 0.3985, 0.5172, 0.5746], ["O", 0.2107, 0.4302, 0.2366], ["Ho", 0.1047, 0.7539, 0.6956], ["Ti", 0.5919, 0.4388, 0.7906], ["N", 0.0113, 0.9648, 0.267], ["Ho", 0.3321, 0.493, 0.9137], ["Ti", 0.8571, 0.6017, 0.7115], ["Ti", 0.8352, 0.0113, 0.367], ["O", 0.1888, 0.0861, 0.1609], ["O", 0.2964, 0.7096, 0.8528], ["O", 0.0558, 0.4768, 0.0484], ["Ti", 0.0854, 0.9311, 0.1121], ["N", 0.816, 0.9657, 0.5628], ["O", 0.7008, 0.6951, 0.1536], ["N", 0.881, 0.4247, 0.8151], ["O", 0.2416, 0.0049, 0.4053], ["Ti", 0.8626, 0.2848, 0.7044], ["Ti", 0.3549, 0.7543, 0.9984], ["N", 0.5221, 0.174, 0.5851], ["Ti", 0.7904, 0.3411, 0.2385], ["O", 0.2824, 0.3749, 0.5699], ["N", 0.9664, 0.9954, 0.0089], ["N", 0.4553, 0.6735, 0.5493], ["Ti", 0.0246, 0.4875, 0.8875], ["Ho", 0.1145, 0.2941, 0.1261], ["O", 0.6374, 0.05, 0.7863], ["Ho", 0.6112, 0.9605, 0.596], ["Ti", 0.5797, 0.9163, 0.8804], ["Ti", 0.6113, 0.5755, 0.0711], ["Ti", 0.8383, 0.7973, 0.5302], ["O", 0.014, 0.5717, 0.6226], ["Ti", 0.5388, 0.4594, 0.3387], ["N", 0.9834, 0.1034, 0.4611], ["N", 0.2899, 0.8608, 0.6609], ["Ti", 0.2525, 0.0105, 0.7313], ["Ti", 0.0207, 0.1039, 0.8864], ["Ti", 0.3495, 0.2079, 0.921], ["O", 0.1912, 0.1155, 0.8861], ["Ti", 0.6365, 0.6075, 0.5441], ["O", 0.3631, 0.2378, 0.3757], ["N", 0.635, 0.3117, 0.3222], ["O", 0.686, 0.5653, 0.7146], ["O", 0.2874, 0.6235, 0.0711], ["O", 0.6607, 0.78, 0.505], ["N", 0.6468, 0.579, 0.3706], ["O", 0.5552, 0.4452, 0.542], ["N", 0.5393, 0.8251, 0.7484], ["N", 0.4551, 0.3131, 0.8396], ["N", 0.9557, 0.2349, 0.976], ["O", 0.8836, 0.4072, 0.3779], ["N", 0.6825, 0.0872, 0.4028], ["O", 0.3768, 0.4942, 0.3938], ["O", 0.7609, 0.0136, 0.1807], ["Ti", 0.1207, 0.0778, 0.3353], ["N", 0.6491, 0.4624, 0.9428], ["O", 0.0086, 0.3234, 0.6133], ["Ti", 0.9814, 0.2785, 0.4481], ["Ti", 0.15, 0.4556, 0.6286], ["O", 0.2439, 0.8711, 0.0728], ["O", 0.8116, 0.4577, 0.1182], ["O", 0.1236, 0.2493, 0.3468], ["O", 0.2409, 0.5979, 0.6257], ["O", 0.6845, 0.2948, 0.7539], ["O", 0.4539, 0.9047, 0.0031], ["O", 0.4335, 0.0018, 0.24], ["O", 0.4336, 0.1454, 0.0531], ["O", 0.1851, 0.7574, 0.323], ["O", 0.4448, 0.5347, 0.7494], ["Ti", 0.3705, 0.1166, 0.4932], ["Ti", 0.3518, 0.0086, 0.1106], ["O", 0.0012, 0.6406, 0.8459], ["N", 0.8176, 0.6087, 0.5377], ["O", 0.5111, 0.7846, 0.2986], ["N", 0.73, 0.2414, 0.0873], ["Ti", 0.0251, 0.8086, 0.3501], ["O", 0.8033, 0.2673, 0.546], ["Ti", 0.79, 0.3649, 0.9816], ["Ti", 0.4043, 0.7397, 0.7069], ["Ti", 0.8666, 0.1362, 0.1021], ["Ho", 0.8259, 0.8403, 0.0991], ["N", 0.8264, 0.8341, 0.3454], ["O", 0.4514, 0.9746, 0.4853], ["O", 0.9811, 0.6373, 0.33], ["O", 0.1632, 0.444, 0.8023], ["Ho", 0.1321, 0.6097, 0.1845], ["O", 0.264, 0.3255, 0.0006], ["O", 0.2536, 0.1202, 0.6119], ["Ti", 0.6521, 0.2322, 0.4789], ["Ti", 0.9711, 0.0063, 0.6024], ["O", 0.7126, 0.861, 0.9462]]}, "structure_after_r2scan": {"lattice_angstrom": [[10.794, 0.27, -0.236], [0.27, 11.252, -0.265], [-0.236, -0.265, 11.031]], "sites_fractional": [["Ho", 0.3465, 0.8239, 0.4278], ["O", 0.4875, 0.6552, 0.9907], ["O", 0.0849, 0.956, 0.7421], ["Ti", 0.6454, 0.739, 0.3175], ["Ti", 0.9592, 0.5398, 0.4491], ["O", 0.5014, 0.4784, 0.1428], ["N", 0.9231, 0.2218, 0.2175], ["Ti", 0.5563, 0.1923, 0.7636], ["O", 0.4088, 0.0638, 0.8088], ["O", 0.1181, 0.4577, 0.4594], ["O", 0.0128, 0.7674, 0.1249], ["O", 0.9313, 0.1302, 0.7267], ["O", 0.8843, 0.7762, 0.6983], ["N", 0.0202, 0.8359, 0.5118], ["Ti", 0.2555, 0.3641, 0.3879], ["Ho", 0.5864, 0.1374, 0.2098], ["Ti", 0.4085, 0.5129, 0.5801], ["O", 0.2058, 0.4153, 0.2385], ["Ho", 0.1095, 0.7539, 0.7021], ["Ti", 0.6176, 0.4671, 0.7683], ["N", 0.0051, 0.9573, 0.2657], ["Ho", 0.3657, 0.4724, 0.9356], ["Ti", 0.8685, 0.6171, 0.7112], ["Ti", 0.829, 0.008, 0.3634], ["O", 0.1805, 0.0863, 0.1634], ["O", 0.2835, 0.7429, 0.8414], ["O", 0.0397, 0.471, 0.0521], ["Ti", 0.0771, 0.9178, 0.1126], ["N", 0.8155, 0.9647, 0.5578], ["O", 0.6959, 0.6983, 0.1529], ["N", 0.8921, 0.4415, 0.804], ["O", 0.2376, 0.0033, 0.4009], ["Ti", 0.8759, 0.291, 0.7171], ["Ti", 0.3417, 0.7526, 0.9955], ["N", 0.5291, 0.1798, 0.5938], ["Ti", 0.7913, 0.3412, 0.2352], ["O", 0.2994, 0.3734, 0.5763], ["N", 0.9632, 0.9927, 0.0026], ["N", 0.4592, 0.6671, 0.553], ["Ti", 0.0331, 0.5001, 0.8908], ["Ho", 0.1067, 0.2908, 0.1145], ["O", 0.6442, 0.0514, 0.7968], ["Ho", 0.6157, 0.9638, 0.6067], ["Ti", 0.5615, 0.9312, 0.8814], ["Ti", 0.6132, 0.5734, 0.0711], ["Ti", 0.8397, 0.7971, 0.5226], ["O", 0.0233, 0.575, 0.6242], ["Ti", 0.5293, 0.4606, 0.3071], ["N", 0.9716, 0.1004, 0.4565], ["N", 0.2906, 0.86, 0.6398], ["Ti", 0.2595, 0.0065, 0.7274], ["Ti", 0.0169, 0.0896, 0.8778], ["Ti", 0.347, 0.1983, 0.9242], ["O", 0.1868, 0.1118, 0.888], ["Ti", 0.6407, 0.6099, 0.5366], ["O", 0.3686, 0.2276, 0.3778], ["N", 0.6324, 0.3176, 0.3186], ["O", 0.693, 0.6003, 0.7197], ["O", 0.2633, 0.6185, 0.0444], ["O", 0.6559, 0.7826, 0.5004], ["N", 0.635, 0.5759, 0.3614], ["O", 0.5795, 0.4496, 0.5721], ["N", 0.5393, 0.8346, 0.7452], ["N", 0.4516, 0.2965, 0.853], ["N", 0.932, 0.2303, 0.9538], ["O", 0.8886, 0.4002, 0.3825], ["N", 0.68, 0.0985, 0.402], ["O", 0.3869, 0.4773, 0.3984], ["O", 0.7592, 0.0228, 0.1822], ["Ti", 0.115, 0.0788, 0.3278], ["N", 0.6481, 0.4774, 0.9329], ["O", 0.0256, 0.3219, 0.6201], ["Ti", 0.978, 0.2702, 0.4659], ["Ti", 0.1635, 0.458, 0.6393], ["O", 0.2434, 0.8642, 0.0953], ["O", 0.7915, 0.4522, 0.1204], ["O", 0.1232, 0.2458, 0.3744], ["O", 0.2532, 0.5964, 0.636], ["O", 0.7002, 0.2982, 0.7803], ["O", 0.4337, 0.9017, 0.996], ["O", 0.4488, 0.0027, 0.2398], ["O", 0.4307, 0.1368, 0.0601], ["O", 0.1878, 0.746, 0.3224], ["O", 0.4541, 0.5284, 0.76], ["Ti", 0.3761, 0.121, 0.5018], ["Ti", 0.3493, 0.0048, 0.1173], ["O", 0.0051, 0.6508, 0.8486], ["N", 0.8229, 0.6153, 0.5339], ["O", 0.4894, 0.7761, 0.295], ["N", 0.7145, 0.2399, 0.0751], ["Ti", 0.0247, 0.8005, 0.3445], ["O", 0.8028, 0.2769, 0.5587], ["Ti", 0.7762, 0.3497, 0.9738], ["Ti", 0.405, 0.7466, 0.7057], ["Ti", 0.8579, 0.1322, 0.0874], ["Ho", 0.8145, 0.8413, 0.1097], ["N", 0.8167, 0.8335, 0.339], ["O", 0.4562, 0.9778, 0.4872], ["O", 0.9818, 0.6297, 0.324], ["O", 0.1793, 0.4532, 0.8113], ["Ho", 0.1354, 0.5987, 0.1827], ["O", 0.262, 0.3222, 0.0033], ["O", 0.2526, 0.1167, 0.6154], ["Ti", 0.6488, 0.2406, 0.481], ["Ti", 0.9735, 0.0033, 0.5961], ["O", 0.6935, 0.8728, 0.9604]]}, "run_times": ["r²SCAN and HSE06 on the channel's crystal in our DFT code (8 atoms): 8 s on 16 vCPUs (Intel Xeon).", "melt, quench and vibrations of the glass with PET-MAD, 6 runs (106 atoms): 894 to 1,368 s each on 4 vCPUs (AMD EPYC, Intel Xeon).", "r²SCAN relaxation of the glass in our DFT code, 6 runs (106 atoms): 441 to 1,061 s each on 16 vCPUs (AMD EPYC, Intel Xeon).", "levels of the glass in our DFT code, once with HSE06 and twice with dielectric-dependent PBE0, 6 runs (106 atoms): 370 to 602 s each on 16 vCPUs (AMD EPYC, Intel Xeon).", "melt and quench of the insulator on the channel with PET-MAD, 10 runs (279 atoms): 581 to 1,340 s each on 16 vCPUs (AMD EPYC, Intel Xeon).", "r²SCAN relaxation of the stack in our DFT code, 10 runs (375 atoms): 239 to 517 s each on 16 vCPUs (AMD EPYC, Intel Xeon)."]}